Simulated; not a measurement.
{"formula": "Tl3Mn2PdCl9", "space_group": "P-3m1", "property": "refractive index and optical absorption", "method": {"name": "r²SCAN+U+rVV10 by independent particles, moved to HSE06's gap, without excitons, local fields, phonons or spin–orbit coupling", "program": "dft", "known_error": "We have no test on magnets, and in our tests on 54 other crystals with direct gaps over 1.2 eV, it missed the refractive index measured below the gap by 3% on average."}, "notes": ["In a magnet one shift for all transitions is crude, and those within an ion's own shell, which colour many such crystals, are missing. With Tl, spin–orbit coupling could lower the edge by anything from almost nothing to about 1.2 eV, and no value from this spectrum is corrected for that. If p, d or f levels of Tl form a band edge, spin–orbit coupling mixes them, which can brighten a weak or forbidden transition, though not one that parity forbids.", "Spin–orbit coupling, which is left out, may change the gap and this spectrum.", "The onsets share the error of HSE06's gap. In our tests on 44 magnetic insulators of 3d metals, HSE06 missed the measured gap, mostly an edge of absorption, by 0.7 eV on average, and was usually too wide.", "The remaining notes are on the crystal's structure and ground state.", "r²SCAN+U+rVV10 can choose the wrong magnetic order, or give one to a crystal that really has none."], "caution": "The crystal's structure or ground state is in some doubt; see the notes after the results.", "values": {"refractive_index_at_long_wavelengths": 2.14, "electronic_permittivity": 4.58, "refractive_index_at_589_nm": 2.33, "refractive_index_at_589_nm_by_polarisation": {"across c": 2.35, "along c": 2.28}, "birefringence_at_long_wavelengths": 0.019, "birefringence_at_589_nm": 0.072, "abbe_number": null, "onset_of_direct_absorption_at_1_per_μm_eV": 2.4, "onset_above_band_gap_eV": 0.13, "onset_of_direct_absorption_at_10_per_μm_eV": 2.85, "direct_absorption_at_589_nm_per_μm": 0, "efficiency_of_an_ideal_solar_cell_0.5_μm_thick_by_direct_absorption_percent": 13.9}, "structure": {"cell": {"a": 7.022, "c": 8.599}, "sites": [["Tl", "1a", 0, 0, 0], ["Tl", "2d", "1/3", "2/3", 0.3392], ["Mn", "2d", "1/3", "2/3", 0.8327], ["Pd", "1b", 0, 0, 0.5], ["Cl", "3e", 0.5, 0, 0], ["Cl", "6i", 0.1675, 0.8325, 0.6677]], "relaxed_in": "r²SCAN+U+rVV10 (U = 1.7 eV on Mn)", "starting_structure": "a calculated one from the Alexandria database"}, "ground_state": {"method": "r²SCAN+U+rVV10", "program": "dft", "energy_above_hull_meV_per_atom": 27, "magnetic_order": "antiferromagnetic"}, "notes_on_the_results": {"notes": ["Every transition is moved up by 1.07 eV, which makes the least direct gap 2.27 eV, as in HSE06. That is also its band gap.", "The transition across r²SCAN+U+rVV10's least direct gap is forbidden or nearly so: its Kane energy 2|p|²/m is under 0.01 eV. The first transition at that point whose mean Kane energy is 1 eV or more lies 1.26 eV higher.", "The polarisations' onsets lie close together: their spread, from where one reaches 1 per μm to where all do, is 0.02 eV.", "Up to 9 eV, the mean ε₂, smoothed by 0.1 eV, has peaks of 3.2 at 3.0 eV, 5.1 at 3.5 eV and 8.2 at 7.0 eV.", "The mean index rises by 0.2486 from 656 to 486 nm, for an Abbe number of 5.3, which doesn't count, since the crystal absorbs at or near those wavelengths.", "Sunlight (AM1.5G) offers 9.5 mA/cm² above the band gap of 2.27 eV, of which a film 500 nm thick on a mirror, with no reflection at its front, absorbs 7.7. With only the radiative loss of a perfect absorber with that gap, a film's efficiency would be 13.9%.", "The remaining notes are on the crystal's structure and ground state.", "The crystal has moments on Pd, which has no U, and in our tests on such compounds the gap in r²SCAN+U+rVV10 was typically a third of HSE06's."]}, "run_times": {"this_property": ["HSE06 single point with band energies (30 atoms, 9 k-points, bands at 4 k-points, spin-polarised): 1.7 min on 32 vCPUs (Intel Xeon).", "r²SCAN+U+rVV10 single point with independent-particle optics (30 atoms, 72 k-points, 314 bands, k·p interpolation between the k-points, spin-polarised): 3.6 min on 16 vCPUs (Intel Xeon).", "r²SCAN+U+rVV10 single point with independent-particle optics (30 atoms, 72 k-points, 1 k-point for the optics, 74 empty bands, spin-polarised): 82 s on 16 vCPUs (Intel Xeon).", "Together these used 2.2 vCPU-hours."]}}